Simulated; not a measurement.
{"formula": "Eu2VSbO7", "space_group": "Ima2", "property": "orbital make-up of the electronic states", "method": {"name": "r²SCAN, with Löwdin's projections of the states", "program": "our DFT code", "known_error": "In our tests on 61 crystals, our DFT code and VASP agreed within 0.05 eV on a centre and 1 point on a share nine times in ten, but another choice of orbitals often changes a share by 10 to 60% of itself, and typically moves a centre by 0.1 eV, or by 0.3 for an early metal's d and 0.7 for a metal's p."}, "notes": ["Our DFT code projects the states on free atoms' orbitals, made orthogonal by Löwdin's method, and our own script averages over energy, so counts and shares are approximate.", "A shell's centre is the mean energy of the middle 80% of its filled states, over all its element's atoms, and its marks are the means around their 10% and 90% points. Its count includes its share of the bonds, so a formally empty shell has one too.", "What a shell has below the lowest energy that is counted, as in the 2s bands of N, O and F, is left out, so its count can be short.", "Energies are from the Fermi level, and states are counted down to −12 eV, or −17 for Sb 5s. A shell may have gaps between its marks, so its centre is a mean and needn't be a level. Weight in a distant band can pull a mark far out, and the centre too.", "Densities of states are of both spins, and are converged to about 5%, except beside narrow peaks and in dips. Those at the Fermi level are averaged over about 0.1 eV, so beside a steep edge they take in its tail.", "The rest of the states lies in shells that aren't named, such as most elements' outer s, or in no orbital, as between the atoms. Most metals' empty p shells aren't projected on, so their neighbours' counts and shares take in part of that weight.", "The d shell of Eu is wide enough to take in part of the neighbours' states, so its weight in the filled states and at the Fermi level can be too high.", "These states are calculated without spin–orbit coupling, which would split Eu 4f and Sb 5p.", "The remaining notes are on the crystal's structure and ground state.", "r²SCAN can make the volume of a compound of divalent Eu 5% too small. It also binds trivalent Eu too weakly, by about 0.6 eV for each Eu atom beyond its usual error, in our test against measurement.", "r²SCAN can give a metal moments that are too large, or that the real one lacks, and can choose the wrong order."], "caution": "The crystal's structure or ground state is in some doubt; see the notes after the results.", "structure": {"cell": {"a": 7.391, "b": 10.363, "c": 7.266}, "sites": [["Eu", "4a", 0, 0, 0], ["Eu", "4b", 0.25, 0.2496, 0.2504], ["V", "4b", 0.25, 0.7463, 0.7333], ["Sb", "4a", 0, 0, 0.5], ["O", "4b", 0.25, 0.0767, 0.5007], ["O", "4b", 0.25, 0.1231, -0.0002], ["O", "4b", 0.25, 0.6844, 0.5043], ["O", "8c", 0.0474, 0.6258, 0.8004], ["O", "8c", 0.0514, 0.625, 0.2]], "relaxed_in": "r²SCAN", "starting_structure": "a guess, made by putting other elements into another crystal's structure, and relaxing or resizing it with learned potentials"}, "values": {"filled_shells": {"Eu 5d": {"electrons_per_atom": 1.0, "centre_eV": -4.66, "lower_mark_eV": -6.5, "upper_mark_eV": -3.2}, "Eu 4f": {"electrons_per_atom": 6.5, "centre_eV": -0.95, "lower_mark_eV": -1.6, "upper_mark_eV": -0.5}, "V 3d": {"electrons_per_atom": 3.0, "centre_eV": -3.78, "lower_mark_eV": -6.6, "upper_mark_eV": -0.5}, "Sb 5s": {"electrons_per_atom": 0.7, "centre_eV": -10.16, "lower_mark_eV": -11.0, "upper_mark_eV": -6.6}, "Sb 5p": {"electrons_per_atom": 1.1, "centre_eV": -6.95, "lower_mark_eV": -8.3, "upper_mark_eV": -4.9}, "O 2p": {"electrons_per_atom": 4.9, "centre_eV": -4.53, "lower_mark_eV": -7.0, "upper_mark_eV": -3.1}}, "states_at_the_fermi_level_per_eV_per_atom": 0.92, "mean_states_per_eV_per_atom_in_ranges_from_the_fermi_level": {"−1.5 to 0 eV": 0.85, "−0.3 to 0 eV": 0.31, "0 to 0.3 eV": 0.48, "0 to 1.5 eV": 0.25}, "shares_at_the_fermi_level_percent": {"Eu 4f": 77, "V 3d": 12, "O 2p": 8, "Eu 5d": 1, "the rest": 2}, "states_at_the_fermi_level_per_eV_per_atom_of_its_element": {"Eu 5d": 0.063, "Eu 4f": 3.86, "V 3d": 1.23, "Sb 5s": 0.008, "Sb 5p": 0.019, "O 2p": 0.11}}, "ground_state": {"method": "r²SCAN", "program": "our DFT code", "energy_above_hull_meV_per_atom": 13, "magnetic_order": "ferromagnetic"}, "notes_on_the_results": {"notes": ["Within 1.5 eV of the Fermi level the density of states, per eV and atom and averaged over about 0.1 eV, is highest (1.93) at −0.75 eV. It stays above half of that from −1.03 to −0.58 eV. Unaveraged, it is under 0.002, as in a gap or a very light band, from about −0.48 to −0.13 eV.", "The remaining notes are on the crystal's structure and ground state.", "Its Eu has a moment of about 6 μB, which marks it as trivalent, or nearly so. The real trivalent ion has no moment in its ground state, since its orbital moment, which is left out here, cancels its spin. r²SCAN also puts its one empty majority-spin 4f level at or just above the Fermi level, which closes any real gap or makes it far too narrow.", "The ground state's Fermi level lies about 0.1 eV above a gap of about 0.4 eV, with 2 electrons between them for every 22 atoms. r²SCAN puts europium's filled 4f states too high, which often closes a gap, and then makes its magnetic order unreliable. In that functional the crystal's electrons nearly fill whole bands, so the real one may well be a semiconductor."]}, "run_times": {"this_property": ["Our DFT code, r²SCAN single point with density of states (22 atoms, 6×6×6 k-mesh, 11×11×11 k-mesh for the density of states, spin-polarised): 9.6 min on 16 vCPUs (Intel Xeon)."]}}